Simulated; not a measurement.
{"formula": "BaMnO3", "space_group": "P6_3/mmc", "property": "band gap and magnetic moments under pressure", "method": {"name": "r²SCAN+U (U = 1.7 eV on Mn), from cells of slightly less and more volume with the shape and atoms relaxed, at 0 K", "program": "dft", "known_error": "In our tests of r²SCAN on nine mostly stiff crystals without moments, the gap's dE/d ln V was on average 1.0 eV from the measured one and its dE/dP 7 meV per GPa, though a soft crystal's error per GPa can be many times that, and those tests say nothing of a magnet's slopes."}, "notes": ["The remaining notes are on the crystal's structure and ground state.", "In our tests on oxides, the gap in r²SCAN with a U missed measured ones by 0.5 eV on average, and was about as often too wide as too narrow.", "r²SCAN+U can choose the wrong magnetic order, or give one to a crystal that really has none."], "values": {"gap_slope_with_pressure_meV_per_GPa": 29.6, "gap_slope_with_log_volume_eV": -3.32, "least_direct_gap_slope_with_log_volume_eV": -2.86, "log_moment_slope_with_log_volume": 0.38, "hydrostatic_bulk_modulus_GPa": 112}, "structure": {"cell": {"a": 5.682, "c": 18.809}, "sites": [["Ba", "2a", 0, 0, 0], ["Ba", "2b", 0, 0, 0.25], ["Ba", "4f", "1/3", "2/3", 0.1278], ["Mn", "4f", "1/3", "2/3", 0.5531], ["Mn", "4f", "1/3", "2/3", 0.6849], ["O", "6g", 0.5, 0, 0], ["O", "6h", 0.5178, 0.0356, 0.25], ["O", "12k", 0.1866, 0.3732, 0.6205]], "relaxed_in": "r²SCAN+U (U = 1.7 eV on Mn)", "starting_structure": "a measured one from the Crystallography Open Database"}, "ground_state": {"method": "r²SCAN+U", "program": "dft", "energy_above_hull_meV_per_atom": 0, "band_gap_eV": 2.29, "magnetic_order": "antiferromagnetic"}, "notes_on_the_results": {"notes": ["With 2% less and more volume (steps of 0.02 in ln V), and the shape and atoms relaxed, in the same magnetic order, the pressure changes by +2.36 and −2.14 GPa, which is a bulk modulus of 112 GPa. Each 1% of volume changes a by 0.36% and c by 0.28%.", "The r²SCAN+U gap changes by +67 meV when squeezed and by −66 meV when stretched, so dE/d ln V is −3.32 eV and dE/dP is 29.6 meV per GPa.", "The least direct gap changes by +57 meV when squeezed and by −57 meV when stretched, so its dE/d ln V is −2.86 eV and its dE/dP is 25.4 meV per GPa.", "The integral of the spin density's size, which is 0.65 μB per atom, changes by −0.76% when squeezed and by +0.77% when stretched, so d ln m/d ln V is 0.38."]}, "run_times": {"this_property": ["r²SCAN+U relaxation in a fixed cell, 5 runs (40 atoms, 98 k-points, spin-polarised): from 59 s (2 steps) to 1.9 min (4 steps) on 16 vCPUs, summing to 6.8 min.", "r²SCAN+U single point with band energies, 3 runs (40 atoms, 98 k-points, bands at 22 k-points, spin-polarised): 42 to 55 s each on 16 vCPUs (AMD EPYC), summing to 2.4 min.", "Together these used 2.4 vCPU-hours."]}}